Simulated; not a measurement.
{"formula": "Ca4Te3Br2", "space_group": "C2/m", "property": "spin–orbit splittings at the band edges", "method": {"name": "r²SCAN with spin–orbit coupling", "program": "dft", "known_error": "In our tests on 11 semiconductors with no atom heavier than tellurium, r²SCAN's split-off energies were typically 5% under the measured ones (in Carrier and Wei, arXiv:cond-mat/0403409), while its gaps are usually too narrow, and its spin splittings have had only one test against measurement (Sakano et al., arXiv:1205.3005)."}, "notes": ["The bands, and so the gap, were made self-consistent with spin–orbit coupling, with no atom moved.", "The crystal has an inversion, which with time reversal keeps every level twofold, so no band's spins are split.", "Coordinates of k are in the reciprocal axes of the conventional cell.", "The remaining notes are on the crystal's structure and ground state.", "The gap in r²SCAN+rVV10 is typically 20 to 30% too narrow, by our tests.", "With spin–orbit coupling a gap in r²SCAN+rVV10 is usually too narrow, so it needn't be nearer the real one than the gap without."], "caution": "Some of these results are doubtful; see the notes after them.", "structure": {"cell": {"a": 14.814, "b": 4.428, "c": 11.018, "beta": 123.61}, "sites": [["Ca", "4i", 0.22, 0, 0.3033], ["Ca", "4i", 0.3993, 0, 0.0991], ["Te", "2a", 0, 0, 0], ["Te", "4i", 0.1809, 0, 0.783], ["Br", "4i", 0.3777, 0, 0.6198]], "relaxed_in": "r²SCAN+rVV10", "starting_structure": "a calculated one from the Alexandria database"}, "values": {"r²SCAN_gap_without_the_coupling_eV": 2.52, "r²SCAN_gap_with_the_coupling_eV": 2.31, "valence_top_at": "Γ", "conduction_bottom_at": "zone-boundary point k = (1, 0, 0)", "valence_spin_splitting_meV": 0, "valence_spin_splitting_coefficient_α_eV_Å": 0, "conduction_spin_splitting_meV": 0, "conduction_spin_splitting_coefficient_α_eV_Å": 0}, "ground_state": {"method": "r²SCAN+rVV10", "program": "dft", "energy_above_hull_meV_per_atom": 44, "magnetic_order": "none"}, "notes_on_the_results": {"notes": ["Without the coupling, the valence edge at Γ has three levels within 320 meV. With it, the second pair of levels there lies 196 meV lower than the first, and the third 651 meV lower. The closest fit to one threefold level has a split-off energy of 495 meV. That doesn't count as a value, since levels so far apart may be unrelated, and fit by chance.", "Without the coupling, the conduction edge isn't a threefold level that lies clear of the other bands, so it gets no split-off energy."]}, "run_times": {"this_property": ["r²SCAN single point, 2 runs (9 atoms): 9 s (30 k-points) and 25 s (144 k-points) on 4 vCPUs (Intel Xeon).", "r²SCAN single point with band energies (9 atoms, 30 k-points, bands at 86 k-points): 10 s on 16 vCPUs (Intel Xeon).", "r²SCAN single point with band energies, 2 runs (9 atoms, 30 k-points): 14 s (bands at 10 k-points) and 18 s (bands at 11 k-points) on 4 vCPUs (Intel Xeon).", "r²SCAN+SOC single point with band energies (9 atoms, 30 k-points, with a search for the band edges over many further k-points): 11 s on 16 vCPUs (AMD EPYC).", "Together these used 10 vCPU-minutes."]}}